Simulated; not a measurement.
{"formula": "GaTa(PO4)2(SO4)", "space_group": "Cc", "property": "Bader charges", "method": {"name": "r²SCAN, with Bader's analysis of the density", "program": "our DFT code", "known_error": "In our tests on over 100 crystals, our DFT code's and VASP's mean charges of an element differed by 0.01 e in the median, and by about 0.3 e at most, in perchlorates, where our DFT code's match a calculation with all the electrons."}, "notes": ["Sites are numbered by element in the order of the structure's list, and are given only where an element's atoms differ by 0.05 e or more.", "A Bader charge is not an oxidation state: in a salt it's usually smaller, and in an alloy it also counts how the atoms share the space.", "Our own script averages the atoms' charges, and gives any maximum of the density on a bond between two like atoms of a non-metal or metalloid to those atoms.", "The values leave out spin–orbit coupling.", "The remaining notes are on the crystal's structure and ground state.", "In a wide-gap oxide of Ti, V, Nb, Ta, Mo or W, the gap in r²SCAN is typically 0 to 15% below the measured edge of absorption, by our tests."], "structure": {"cell": {"a": 14.775, "b": 8.542, "c": 8.824, "beta": 124.33}, "sites": [["Ga", "4a", -0.0072, 0.2483, -0.0009], ["Ta", "4a", 0.215, 0.2583, 0.6424], ["P", "4a", 0.0943, 0.4707, 0.8118], ["P", "4a", 0.4628, 0.408, 0.8044], ["S", "4a", 0.2521, 0.1069, 0.3246], ["O", "4a", 0.0398, 0.3662, 0.8717], ["O", "4a", 0.0169, 0.4281, 0.1505], ["O", "4a", 0.0699, 0.1697, 0.4669], ["O", "4a", 0.1487, 0.1712, 0.1773], ["O", "4a", 0.1832, 0.4263, 0.4755], ["O", "4a", 0.1653, 0.369, 0.7677], ["O", "4a", 0.2683, 0.1278, 0.5055], ["O", "4a", 0.2526, 0.0671, 0.8027], ["O", "4a", 0.3408, 0.1749, 0.3207], ["O", "4a", 0.3662, 0.3262, 0.8005], ["O", "4a", 0.4633, 0.4199, 0.3367], ["O", "4a", 0.448, 0.3764, 0.6239]], "relaxed_in": "r²SCAN", "starting_structure": "a calculated one from the Materials Project"}, "values": {"mean_charges_e": {"Ga": 2.2, "Ta": 3.15, "P": 3.92, "S": 4.17, "O": -1.45}, "charges_of_unlike_sites_e": {"O1": -1.52, "O2": -1.52, "O3": -1.45, "O4": -1.43, "O5": -1.42, "O6": -1.4, "O7": -1.4, "O8": -1.38, "O9": -1.4, "O10": -1.42, "O11": -1.51, "O12": -1.52}, "mean_basin_volumes_Å3": {"Ga": 6.5, "Ta": 9.0, "P": 2.8, "S": 3.4, "O": 15.9}}, "ground_state": {"method": "r²SCAN", "program": "our DFT code", "energy_above_hull_meV_per_atom": 10, "magnetic_order": "none"}, "notes_on_the_results": {"notes": ["The basins leave out 7% of the cell, where the density is under 0.001 electrons per bohr³."]}, "run_times": {"this_property": ["Our DFT code, r²SCAN single point with Bader charges (34 atoms, 96 k-points): 34 s on 16 vCPUs (AMD EPYC)."]}}